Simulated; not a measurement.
{"material": "amorphous Ta₆₈Al₂₅Zr₇ oxide", "nominal_atomic_percent": {"Al": 7.78, "O": 68.9, "Ta": 21.15, "Zr": 2.18}, "how_its_cells_were_made": "The learned potential PET-MAD-S 1.6 cooled 6 melts of about 102 atoms (starting temperature 4200 to 4400 K) at 92 to 96 K/ps, with its pressure corrected to DFT's, to 45% of their starting temperature, and then to 300 K in a few ps. VASP, in r²SCAN+rVV10 without spin, then relaxed each glass's atoms and volume at 0 K. Springs kept the hot anions from pairing. So fast a quench leaves more disorder than a real glass has, and the composition may really crystallise or unmix.", "cell": "Number 2 of 6. One cell's values scatter about the glass's.", "atoms_in_the_cell": {"Al": 8, "O": 71, "Ta": 22, "Zr": 2}, "structure": {"method": "A learned potential's quench, last relaxed in r²SCAN+rVV10 by our DFT code.", "cubic_cell_side_angstrom": 11.349, "positions_angstrom": {"Al": [[8.06, 3.95, 0.99], [6.45, 1.61, 2.78], [3.87, 5.43, 6.77], [6.87, 8.95, 10.59], [7.64, 7.09, 5.27], [9.79, 1.09, 9.41], [1.52, 10.96, 0.96], [6.29, 3.21, 9.59]], "O": [[7.26, 8.01, 6.83], [10.14, 7.41, 1.62], [7.51, 7.82, 0.77], [6.5, 1.44, 9.96], [11.18, 4.18, 9.59], [3.5, 7.77, 9.3], [8.25, 6.98, 3.39], [0.71, 10.08, 2.2], [0.71, 5.74, 5.89], [9.27, 2.48, 8.56], [1.41, 4.13, 0.97], [5.04, 8.03, 1.74], [2.82, 4.58, 7.88], [7.59, 3.72, 10.67], [0.85, 1.22, 0.89], [5.11, 9.49, 11.17], [5.27, 2.91, 8.03], [10.78, 5.33, 3.64], [0.62, 8.25, 5.9], [8.48, 8.47, 9.81], [1.28, 0.29, 7.09], [0.11, 2.89, 3.16], [5.86, 0.42, 1.59], [2.25, 3.35, 9.96], [9.96, 8.55, 7.69], [10.18, 9.08, 3.95], [4.64, 3.49, 10.36], [3.72, 3.51, 1.79], [9.8, 3.64, 1.0], [5.52, 0.14, 5.85], [5.14, 9.98, 3.56], [9.23, 1.22, 11.07], [1.5, 10.23, 10.7], [5.01, 5.47, 3.13], [0.84, 7.61, 3.41], [7.41, 5.34, 5.63], [2.83, 2.22, 6.93], [3.21, 10.81, 1.54], [7.49, 10.43, 0.05], [2.57, 9.08, 4.53], [5.37, 2.6, 3.69], [2.42, 2.92, 4.33], [4.63, 4.28, 5.66], [4.37, 5.81, 0.41], [5.38, 5.89, 7.51], [9.18, 5.76, 10.78], [4.43, 9.26, 6.74], [2.1, 5.84, 10.58], [9.09, 10.96, 8.83], [0.37, 2.93, 5.82], [3.34, 6.94, 6.16], [7.26, 2.54, 6.16], [8.22, 10.68, 6.4], [1.45, 9.37, 8.45], [7.5, 0.72, 3.86], [2.59, 8.19, 0.27], [0.51, 0.11, 4.63], [5.92, 7.44, 9.94], [0.86, 6.79, 8.46], [3.12, 0.35, 4.93], [6.16, 7.46, 4.29], [7.25, 5.22, 1.82], [7.22, 4.32, 8.35], [0.17, 0.94, 9.44], [7.43, 2.34, 1.55], [9.74, 5.66, 7.81], [3.17, 0.84, 9.19], [2.36, 5.36, 4.05], [6.53, 9.56, 8.77], [9.51, 7.03, 5.46], [11.11, 7.99, 10.58]], "Ta": [[4.15, 10.18, 5.15], [0.78, 4.2, 4.47], [1.9, 7.15, 4.99], [7.22, 0.71, 5.66], [0.58, 9.68, 3.97], [7.45, 0.91, 0.08], [10.16, 7.14, 3.44], [6.44, 4.21, 6.64], [9.28, 7.47, 11.27], [10.69, 7.01, 6.97], [3.5, 2.64, 8.59], [0.11, 2.89, 1.33], [1.51, 8.26, 9.99], [4.09, 3.96, 3.66], [1.62, 1.41, 5.59], [8.33, 9.52, 8.0], [1.54, 11.23, 8.92], [3.27, 4.29, 0.16], [1.34, 5.05, 9.11], [4.86, 10.13, 1.66], [6.42, 6.78, 2.53], [4.32, 7.6, 11.08]], "Zr": [[9.13, 4.29, 9.23], [5.45, 7.94, 7.92]]}}, "density": {"method": "The volume that VASP's r²SCAN+rVV10 gave after the learned potential's quench.", "known_error": "It was 4% from the measured density (root mean square) in 45 oxide glasses and dense films.", "g_per_cm3": 6.27}, "thermal_conductivity": {"method": "Calculated by the harmonic theory of Allen and Feldman, in r²SCAN+rVV10 without spin, by our plane-wave PAW DFT code. That relaxed the cell's atoms again at its volume, to 0.003 eV/Å, and found its force constants by perturbation theory, at 500 eV and Γ. They were interpolated to 4×4×4 wavevectors, with the long-ranged forces of the Born charges. A mode's diffusivity sums its couplings to the others by the heat flux, and we gave that sum's delta function a Gaussian's standard deviation of 1.1 meV, which is four spacings of the lower half of the modes. The modes have Bose–Einstein statistics, and the structure is frozen at every temperature. Anharmonicity, the long free paths of sound waves, any electrons' heat and a film's interfaces are left out.", "known_error": "It usually reads low, and it failed its check on films. For about 55 bulk oxide glasses at room temperature, it gave a median 0.8 of the measured value, and 0.65 to 1.1 for eight in ten. About a quarter of those were measured as diffusivities, which we multiplied by our own heat capacities. For 19 oxide and nitride films the median was 0.8 too, but that range was 0.5 to 1.6, and it predicted the changes between one laboratory's films no better than assuming none. In–Zn and In–Ga–Zn oxides read 0.45 to 0.75, and no oxide of Hf or Zr could be checked. Other temperatures are nearly unchecked, and the cold values can be much lower still, as Si₃N₄'s was at 100 K.", "at_300_k_w_per_m_k": 0.676, "along_x_y_and_z_at_300_k_w_per_m_k": [0.665, 0.697, 0.665], "by_temperature_w_per_m_k": {"100 K": 0.356, "150 K": 0.477, "200 K": 0.564, "250 K": 0.628, "300 K": 0.676, "400 K": 0.74, "500 K": 0.777, "600 K": 0.801}}, "dielectric_response": {"method": "Perturbation theory in r²SCAN+rVV10 by our DFT code, on a shifted 2×2×2 mesh, with the ions' part from the harmonic modes at Γ. One soft mode can dominate that part in a cell.", "known_error": "These weren't themselves checked against measurements. In 356 oxide cells both constants were a median 2% above those of a method in VASP, whose static constant erred by about 25% against measured oxides. That one was 1.6 to 1.8 times too high for five of nine films with much La or Zr, and only 0.4 to 0.6 of the four highest measured constants, those of Nb₂O₅, SrTa₂O₆, LaLuO₃ and a bismuth borate.", "electronic_dielectric_constant": 3.71, "static_dielectric_constant": 14.9, "mean_born_charges_e": {"Al": 3.19, "O": -2.28, "Ta": 5.7, "Zr": 5.46}}, "run_times": ["r²SCAN+rVV10 relaxation, perturbation theory with a field and Allen–Feldman sums in our DFT code (103 atoms): 581 s on 16 vCPUs (AMD EPYC)."]}